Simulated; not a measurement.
{"formula": "Ag2ZrS3", "space_group": "C2/m", "property": "refractive index and optical absorption", "method": {"name": "r²SCAN by independent particles, moved to HSE06's gap, without excitons, local fields, phonons or spin–orbit coupling", "program": "dft", "known_error": "In our tests on 54 crystals with direct gaps over 1.2 eV, it missed the refractive index measured below the gap by 3% on average, while Abbe numbers were about a quarter too high, and absorption near the edge was often only half the measured."}, "notes": ["The onsets share the error of HSE06's gap. In our tests on nine compounds of Cu with an early transition metal, HSE06 was usually too wide, by 0.3 eV on average, and in two such oxides of Ag it was within 0.25.", "Coordinates of k are in the reciprocal axes of the conventional cell.", "The remaining notes are on the crystal's structure and ground state.", "r²SCAN puts Cu's and Ag's filled d levels too high, so such a compound's gap is typically 0.6 to 1.1 eV too narrow, and can close."], "caution": "Some of these results are doubtful; see the notes after them.", "values": {"refractive_index_at_long_wavelengths": 2.78, "electronic_permittivity": 7.74, "refractive_index_at_589_nm": 3.16, "refractive_index_at_589_nm_by_polarisation": {"at 22° from a": 3.03, "along b": 3.18, "at 21° from c": 3.27}, "birefringence_at_long_wavelengths": 0.109, "birefringence_at_589_nm": 0.235, "abbe_number": null, "onset_of_direct_absorption_at_1_per_μm_eV": 1.87, "onset_above_band_gap_eV": 0.17, "onset_of_direct_absorption_at_10_per_μm_eV": 2.77, "direct_absorption_at_589_nm_per_μm": 3.7, "efficiency_of_an_ideal_solar_cell_0.5_μm_thick_by_direct_absorption_percent": 24.4}, "structure": {"cell": {"a": 19.239, "b": 3.828, "c": 7.066, "beta": 90.96}, "sites": [["Ag", "4i", 0.0228, 0, 0.3092], ["Ag", "4i", 0.3088, 0, 0.0269], ["Zr", "4i", 0.3458, 0, 0.5637], ["S", "4i", 0.1054, 0, 0.6354], ["S", "4i", 0.2364, 0, 0.3055], ["S", "4i", 0.4174, 0, 0.8519]], "relaxed_in": "r²SCAN", "starting_structure": "a calculated one from the Open Quantum Materials Database"}, "ground_state": {"method": "r²SCAN", "program": "dft", "energy_above_hull_meV_per_atom": 29, "magnetic_order": "none"}, "notes_on_the_results": {"notes": ["Every transition is moved up by 0.61 eV, which makes the least direct gap 1.72 eV, as in HSE06. That is also its band gap, to within 0.02 eV.", "The transition across r²SCAN's least direct gap, at the zone-boundary point k = (0, 0, 0.5), is weak: its Kane energy 2|p|²/m is 0.07 eV, as a mean over polarisations. The first transition at that point whose mean Kane energy is 1 eV or more lies 0.78 eV higher.", "Some polarisation reaches 1 per μm at 1.74 eV, and at 2.24 eV all of them do, a spread of 0.50 eV. The first polarisation lies along b and the last at 30° from c, 90° apart.", "Up to 9 eV, the mean ε₂, smoothed, has peaks of 9.8 at 3.5 eV and 7.4 at 6.4 eV.", "Light of 589 nm lies above the direct gap, so the index there is the real part of a complex one, which we haven't tested and which can change fast with the wavelength. The mean index rises by 0.1612 from 656 to 486 nm, for an Abbe number of 13.4, which doesn't count, since the crystal absorbs at or near those wavelengths.", "Sunlight (AM1.5G) offers 22.4 mA/cm² above the band gap of 1.70 eV, of which a film 500 nm thick on a mirror, with no reflection at its front, absorbs 18.9. With only the radiative loss of a perfect absorber with that gap, a film's efficiency would be 24.4%."]}, "run_times": {"this_property": ["HSE06 single point with band energies (12 atoms, 80 k-points, bands at 6 k-points): 38 s on 16 vCPUs (AMD EPYC).", "r²SCAN single point with independent-particle optics, 2 runs (12 atoms, 60 k-points): 28 s (1 k-point for the optics, 28 empty bands) and 24 min (60 empty bands) on 4 vCPUs (AMD EPYC).", "Together these used 1.8 vCPU-hours."]}}